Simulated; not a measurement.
{"formula": "NaCaPuF6", "space_group": "P3", "property": "magnetic ground state among collinear orders", "method": {"name": "r²SCAN", "program": "dft", "known_error": "On compounds of Ce, Yb and the actinides in our tests, it told rightly whether a magnet has a net moment or is an antiferromagnet in 29 of 41, and gave moments to 30 of 43 that have no magnetic order."}, "notes": ["The moments are spins alone, and a site's is that within a sphere whose radius is about 0.4 of its atom's shortest bond.", "The values with spin–orbit coupling rest on a further run, with no atom moved and the spins started along c. All the others leave it out. A small change in an actinide's spin doesn't show that the coupling matters little.", "A partly filled 5f shell has several states in r²SCAN, and a calculation can end in one that is up to 0.1 eV per atom above the lowest, with another gap and another ranking of the magnetic orders.", "The moments on plutonium are the spins alone, without the orbital moment, which opposes the spin and is usually as large or larger. The real moments on plutonium, and their order, may be quite different, or they may vanish. With five 5f electrons plutonium's real moment is about 1 μB at most, and with six it is zero, so a larger spin here doesn't mean a larger real moment.", "r²SCAN puts the filled 5f levels of plutonium too high and the empty ones too low, so the real gap may be much wider than r²SCAN's, as it was by 1.5 to 2 eV in our tests of three dioxides.", "With spin–orbit coupling a gap in r²SCAN is usually too narrow, so it needn't be nearer the real one than the gap without."], "caution": "Some of these results are doubtful; see the notes after them.", "structure": {"cell": {"a": 6.034, "c": 3.7}, "sites": [["Na", "1a", 0, 0, 0], ["Ca", "1b", "1/3", "2/3", 0.2403], ["Pu", "1c", "2/3", "1/3", 0.7249], ["F", "3d", 0.0836, 0.6979, 0.7362], ["F", "3d", 0.3899, 0.0828, 0.2273]], "relaxed_in": "r²SCAN", "starting_structure": "a calculated one, made by putting other elements into a structure from the Materials Project or the Crystallography Open Database and relaxing it with the learned potential PET-OMat"}, "values": {"magnetic_order": "antiferromagnetic", "kind_of_order_is_decided_in_this_method": false, "net_moment_μB_per_formula_unit": 0.0, "site_moments_μB": {"Pu": [4.45, -4.45]}, "with_spin_orbit": {"sizes_of_spin_moments_μB": {"Pu": 4.29}}, "without_it_on_the_same_k_points": {"sizes_of_spin_moments_μB": {"Pu": 4.45}}, "list_of_orders_from_another_structure_or_filling": [{"order": "the ground state's order (spins opposed in all of the Pu–Pu pairs at 3.69 Å and 2/3 at 6.04 Å)", "energy_meV_per_magnetic_atom": -176}, {"order": "spins opposed in half of the Pu–Pu pairs at 3.69 Å and 2/3 at 6.04 Å", "energy_meV_per_magnetic_atom": -175}, {"order": "spins opposed in none of the Pu–Pu pairs at 3.69 Å and 2/3 at 6.04 Å", "energy_meV_per_magnetic_atom": -175}, {"order": "spins opposed in all of the Pu–Pu pairs at 3.69 Å and none at 6.04 Å", "energy_meV_per_magnetic_atom": -116}, {"order": "parallel spins", "energy_meV_per_magnetic_atom": 0}]}, "ground_state": {"method": "r²SCAN", "program": "dft", "energy_above_hull_meV_per_atom": 5}, "notes_on_the_results": {"notes": ["By their coarse meshes of k-points, the list's energies can be several meV off.", "The magnetic order is undecided, since the lowest states are too close to rank with confidence. One of them has a net moment of 5.0 μB per formula unit, and the values are for another. Spins are opposed in all of the Pu–Pu pairs at 3.70 Å. The spins form alternating (011) layers, 3.0 Å apart.", "This is the lowest state found from ten collinear starts. The list's distances and energies, per Pu, are from rougher runs with fewer k-points, on the structure to which parallel spins first relaxed. With the two compared states relaxed and with the full k-points, this state lies 0.7 meV per Pu below parallel spins. In the list, the state at 0 is a metal.", "Parallel spins gain 183 meV per Pu on leaving the crystal's symmetry, under which the electrons share a degenerate level's orbitals equally. That comes from filling some of those orbitals rather than others, together with the distortion, and mostly from the filling if the atoms hardly move. The comparison of the orders allows for it.", "Spin–orbit coupling, which the search of orders leaves out, splits an f shell's levels by itself, so the real crystal may gain nothing by distorting.", "In its magnetic order, a distortion strains the crystal by up to 0.3% and shifts atoms by up to 0.02 Å, which is averaged out in the structure that is given. Before that averaging, Pu has 9 F at 2.35 to 2.47 Å.", "The list is from before parallel spins gained 183 meV per Pu, so its differences hold much of that gain, and aren't couplings of the spins."]}}